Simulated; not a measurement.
{"formula": "BaSr5Ca6", "space_group": "Immm", "property": "magnetic ground state among collinear orders", "method": {"name": "r²SCAN", "program": "dft", "known_error": "On metals with no moment on V to Ni or in an f shell in our tests, it told rightly whether a magnet has a net moment or is an antiferromagnet in 4 of 7, gave moments to 7 of 18 that have no magnetic order, and made weak magnets' moments several times too large. Its competing phases and elements may have used any of our builds. Put on one zero, their energies agreed within 0.13 meV per atom in nine of ten, but about one magnetic run in fifty ended in another state."}, "notes": ["The moments are spins alone, and a site's is that within a sphere whose radius is about 0.4 of its atom's shortest bond.", "A label such as Sr1 counts that element's sites, in the structure's order."], "caution": "Some of these results are doubtful; see the notes after them.", "structure": {"cell": {"a": 5.877, "b": 11.647, "c": 17.67}, "sites": [["Ba", "2a", 0, 0, 0], ["Sr", "2d", 0.5, 0, 0.5], ["Sr", "4i", 0, 0, 0.3326], ["Sr", "4j", 0.5, 0, 0.1677], ["Ca", "4h", 0, 0.2453, 0.5], ["Ca", "8l", 0, 0.2524, 0.1678]], "relaxed_in": "r²SCAN", "starting_structure": "a calculated one from the Alexandria database"}, "values": {"magnetic_order": "ferromagnetic", "kind_of_order_is_decided_in_this_method": false, "net_moment_μB_per_formula_unit": 1.53, "magnetisation_T": 0.029, "site_moments_μB": {"Ba": 0.07, "Sr1": 0.05, "Sr2": 0.05, "Sr3": 0.05, "Ca1": 0.05, "Ca2": 0.05}, "spin_polarisation_at_fermi_level_percent": -19, "list_of_orders": [{"order": "parallel spins", "energy_meV_per_magnetic_atom": 0}, {"order": "no moments", "energy_meV_per_magnetic_atom": 4.1}]}, "ground_state": {"method": "r²SCAN", "program": "dft", "energy_above_hull_meV_per_atom": 33}, "notes_on_the_results": {"notes": ["By their coarse meshes of k-points, the list's energies can be several meV off.", "The polarisation is averaged over about 0.1 eV, and is negative since it favours the minority spin.", "The magnetic order is undecided, since the lowest states are too close to rank with confidence. One of them has no moments, and the values are for another. DFT often gives a metal weak moments that the real one lacks, so this one's may not be real.", "No state is clearly lower than this one, of those found from seven collinear starts. The list's distances and energies, per Ba or Sr or Ca atom, are from rougher runs with fewer k-points, on the structure relaxed from parallel spins. With the two compared states relaxed and with the full k-points, the best other state lies 1.7 meV per Ba or Sr or Ca atom higher. One rougher run, whose opposed spins are slight within the atomic spheres, ended 1.0 meV per Ba or Sr or Ca atom above parallel spins, and isn't counted among the other states."]}}